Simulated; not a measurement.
{"material": "NiAl on CdZnTe₂(001)", "family": "semiconductors under one contact", "design": {"semiconductor": "CdZnTe2", "face": "(001)", "contact": "NiAl"}, "name": "NiAl on CdZnTe₂(001)", "semiconductor": "CdZnTe2", "semiconductor_face": "(001)", "contact": "NiAl", "contact_structure": "CsCl type", "contact_space_group": "Pm-3m", "spin": "none, so any magnetic order is left out", "terminating_element": null, "segregated_element": null, "method": "Periodic cells of alternating semiconductor and contact, each with two interfaces and its own orientation of the contact, which takes the strain. The learned potential PET-MAD chose each cell's endings and arrangement. Our DFT code then relaxed all but the semiconductor's middle in r²SCAN (PAW, 480 eV). A barrier joins r²SCAN's Fermi level to the bulk's HSE06 band edges through the electrostatic potential in that middle, with spin–orbit coupling in the valence edge. It and the interface energy are means of the cell's two interfaces. The interface energy is against the bulk semiconductor and the strained contact, whose strain energy is the learned potential's, at the chemical potentials given, which are in the middle of any range that is left free, and against the pure element for any added atoms. That with no reservoir has each cell at the potentials that favour it least, of those that the two crystals allow with the difference between the two mixed elements held as given. A relaxation has settled once its forces are under 0.12 eV/Å and the next step promises under 0.03 eV, or once they are under 0.35 eV/Å and two steps have gained under 0.03 eV.", "check_against_measurements": {"summary": "The calculated electron barriers were compared with 84 published values, for cleanly laid metals and a few silicides on 16 semiconductors, and their difference between two semiconductors under one contact was 0.42 eV off (root mean square), or 0.38 eV without two partly finished cases. Diamond, SiC, GaN and ZnO were then set aside, as their barriers had been 0.6 to 1.2 eV off in separate checks of changing the contact, and on the other eleven it was 0.30 eV off, against 0.58 eV for predicting none, with barriers that were 0.16 eV too low on average, and nearly 0.4 eV on ZnS, ZnTe and CdTe. The difference between two contacts on one III–V crystal was worse than predicting none, and so was that between two nitrides or other such compounds on Si or Ge. On Ge, counting a later comparison, six of the seven contacts that were calculated under 0.35 eV measure 0.49 to 0.60. The ordered alloys, InAs, GaSb, AlSb, AlP, BP, BAs, BeTe, CdSe, the polar faces of CdS, compound contacts on any of these but Si and Ge, hole barriers, interface energies and the effect of changing the face are unchecked.", "properties": {"electron barrier": {"bar": "missed, with an error in a change of 0.42 eV, against a bar of 0.40 and 1.50 for predicting no change, once two partly finished cases are counted", "least_change_taken_as_resolved": "0.45 eV"}}, "failed": {"a barrier's change between two contacts on one III–V crystal": "an error in a change of 0.22 eV, against a bar of 0.40 and 0.17 for predicting no change", "a barrier's change between two nitrides or other such compounds on Si or Ge": "an error in a change of 0.36 eV, against a bar of 0.40 and 0.26 for predicting no change"}}, "notes": ["every interface is clean and at 0 K; the search lets the outer 3 to 4 Å of each crystal mix, which for a reactive metal can take up most or all of the contact, as that may be only 11 Å thick", "the search is short and can miss the lowest arrangement, and the barriers have no image lowering or band bending", "the k-mesh is shifted to leave out the zone's centre, so states at a band's very edge aren't sampled; a negative barrier means that the Fermi level lies in the band, and its size is rough", "VASP supplied the band edges' small steps from the k-mesh to the true extrema, and the spin–orbit shift", "the two mixed elements' chemical potentials differ as the energies of formation of CdTe and ZnTe do, or as nearly as the contact allows", "CdZnTe₂ is an ordered crystal, which stands for the alloy with equal parts", "a parent compound's calculated gap is 0.2 to 0.4 eV too narrow, so this crystal's is probably narrower than the real alloy's"], "caution": "Some of these results are doubtful; see the notes after them.", "electron_barrier_eV": 0.68, "hole_barrier_eV": 0.79, "hse06_band_gap_eV": 1.48, "interface_energy_J_per_m2": 1.38, "interface_energy_with_no_reservoir_J_per_m2": 2.27, "values_are": "means over the cells", "cells_without_a_result": 0, "barrier_standard_error_eV": 0.44, "barrier_standard_error_is": "from the difference between a cell's two interfaces", "chemical_potentials_against_the_elements_eV": {"Cd": -0.56, "Zn": -0.56, "Te": -0.56, "Ni": -0.68, "Al": -0.68}, "cells": [{"contact_face": "(100)", "contact_strains_percent": [-1.3, -1.3], "area_angstrom2": 39.9, "formula": "Al25Cd8Ni20Te18Zn7", "electron_barrier_eV": 0.97, "hole_barrier_eV": 0.5, "interface_energy_J_per_m2": 1.38, "rough_electron_barriers_at_the_semiconductors_upper_and_lower_faces_from_the_field_in_its_middle_eV": [1.84, 0.11], "k_mesh": [4, 4, 1], "largest_force_eV_per_angstrom": 0.045, "relaxation_settled": true, "thickest_mixed_layer_angstrom": 0.0, "contact_atoms": 45, "contact_atoms_over_3.6_angstrom_from_the_semiconductors": 36, "structure_from_the_learned_potential": {"lattice_angstrom": [[4.468, 4.468, 0.0], [-4.468, 4.468, 0.0], [-3.349, 0.433, 41.624]], "species": ["Al", "Al", "Al", "Al", "Al", "Ni", "Ni", "Ni", "Ni", "Ni", "Al", "Al", "Al", "Al", "Al", "Te", "Te", "Cd", "Cd", "Te", "Te", "Zn", "Zn", "Te", "Te", "Cd", "Cd", "Te", "Te", "Zn", "Zn", "Te", "Te", "Cd", "Cd", "Te", "Te", "Zn", "Zn", "Te", "Te", "Cd", "Cd", "Te", "Te", "Zn", "Te", "Te", "Al", "Al", "Al", "Al", "Al", "Ni", "Ni", "Ni", "Ni", "Ni", "Al", "Al", "Al", "Al", "Al", "Ni", "Ni", "Ni", "Ni", "Ni", "Al", "Al", "Al", "Al", "Al", "Ni", "Ni", "Ni", "Ni", "Ni"], "cartesian_positions_angstrom": [[0.097, 6.75, -18.092], [2.789, 5.871, -18.074], [-3.486, 4.979, -18.071], [1.87, 3.168, -18.072], [-0.789, 4.057, -18.069], [3.667, 4.095, -16.618], [0.997, 4.937, -16.607], [-2.559, 3.192, -16.596], [-1.723, 5.848, -16.594], [0.096, 2.282, -16.387], [0.093, 6.751, -15.33], [2.729, 5.845, -15.179], [1.924, 3.196, -15.164], [-0.79, 4.12, -15.152], [-3.484, 4.915, -15.141], [-2.136, 4.492, -12.763], [2.509, 4.448, -12.757], [2.133, 6.694, -11.039], [-2.197, 6.688, -10.959], [-0.034, 2.239, -9.359], [0.004, 6.705, -9.251], [0.001, 0.035, -7.811], [0.001, 4.442, -7.81], [2.234, 4.468, -6.376], [-2.234, 4.468, -6.376], [2.234, 2.234, -4.653], [2.234, 6.702, -4.653], [0.0, 6.702, -2.929], [0.0, 2.234, -2.929], [0.0, 0.0, -1.464], [0.0, 4.468, -1.464], [2.234, 4.468, 0.0], [-2.234, 4.468, 0.0], [2.234, 2.234, 1.724], [2.234, 6.702, 1.724], [0.0, 6.702, 3.447], [0.0, 2.234, 3.447], [0.0, 0.0, 4.912], [0.0, 4.468, 4.912], [2.234, 4.468, 6.376], [-2.234, 4.468, 6.376], [2.25, 2.232, 8.148], [2.254, 6.703, 8.123], [0.034, 6.89, 9.853], [-0.005, 2.055, 9.864], [0.075, 4.474, 10.633], [2.099, 4.18, 12.576], [-1.992, 4.852, 12.71], [-4.091, 4.492, 14.78], [1.248, 2.792, 14.799], [-0.64, 6.22, 14.848], [2.083, 5.419, 14.862], [-1.438, 3.596, 14.929], [-0.51, 1.787, 16.105], [1.17, 7.186, 16.177], [3.014, 3.594, 16.278], [0.314, 4.519, 16.326], [-2.371, 5.425, 16.369], [2.13, 5.408, 17.729], [-1.477, 3.592, 17.742], [-4.152, 4.506, 17.748], [1.205, 2.727, 17.762], [-0.569, 6.295, 17.776], [-0.584, 1.828, 19.2], [3.013, 3.621, 19.195], [-2.377, 5.401, 19.198], [1.226, 7.179, 19.183], [0.324, 4.499, 19.181], [1.214, 2.72, 20.658], [-4.148, 4.507, 20.651], [-0.575, 6.29, 20.646], [-1.462, 3.616, 20.649], [2.107, 5.394, 20.65], [-0.586, 1.826, 22.122], [3.015, 3.609, 22.114], [-2.365, 5.387, 22.113], [1.215, 7.185, 22.085], [0.324, 4.516, 22.117]]}, "structure_relaxed_in_r2scan": {"lattice_angstrom": [[4.468, 4.468, 0.0], [-4.468, 4.468, 0.0], [-3.355, 0.433, 41.585]], "species": ["Al", "Al", "Al", "Al", "Al", "Ni", "Ni", "Ni", "Ni", "Ni", "Al", "Al", "Al", "Al", "Al", "Te", "Te", "Cd", "Cd", "Te", "Te", "Zn", "Zn", "Te", "Te", "Cd", "Cd", "Te", "Te", "Zn", "Zn", "Te", "Te", "Cd", "Cd", "Te", "Te", "Zn", "Zn", "Te", "Te", "Cd", "Cd", "Te", "Te", "Zn", "Te", "Te", "Al", "Al", "Al", "Al", "Al", "Ni", "Ni", "Ni", "Ni", "Ni", "Al", "Al", "Al", "Al", "Al", "Ni", "Ni", "Ni", "Ni", "Ni", "Al", "Al", "Al", "Al", "Al", "Ni", "Ni", "Ni", "Ni", "Ni"], "cartesian_positions_angstrom": [[0.105, 6.752, -18.079], [2.787, 5.874, -18.054], [-3.48, 4.969, -18.049], [1.875, 3.168, -18.051], [-0.785, 4.061, -18.047], [3.667, 4.098, -16.602], [1.008, 4.934, -16.586], [-2.554, 3.196, -16.562], [-1.718, 5.841, -16.577], [0.102, 2.288, -16.4], [0.096, 6.751, -15.338], [2.753, 5.836, -15.186], [1.916, 3.199, -15.17], [-0.793, 4.109, -15.162], [-3.473, 4.936, -15.156], [-2.141, 4.49, -12.785], [2.533, 4.436, -12.759], [2.1, 6.694, -11.063], [-2.203, 6.667, -10.954], [-0.051, 2.241, -9.367], [-0.003, 6.706, -9.238], [-0.0, 0.045, -7.816], [0.002, 4.434, -7.815], [2.234, 4.468, -6.376], [-2.234, 4.468, -6.376], [2.234, 2.234, -4.653], [2.234, 6.702, -4.653], [0.0, 6.702, -2.929], [0.0, 2.234, -2.929], [0.0, 0.0, -1.464], [0.0, 4.468, -1.464], [2.234, 4.468, 0.0], [-2.234, 4.468, 0.0], [2.234, 2.234, 1.724], [2.234, 6.702, 1.724], [0.0, 6.702, 3.447], [0.0, 2.234, 3.447], [0.0, 0.0, 4.912], [0.0, 4.468, 4.912], [2.234, 4.468, 6.376], [-2.234, 4.468, 6.376], [2.245, 2.228, 8.151], [2.25, 6.706, 8.116], [0.032, 6.899, 9.864], [-0.014, 2.057, 9.882], [0.144, 4.481, 10.549], [2.091, 4.213, 12.603], [-2.045, 4.879, 12.77], [-4.095, 4.496, 14.756], [1.231, 2.787, 14.798], [-0.628, 6.206, 14.863], [2.076, 5.422, 14.886], [-1.439, 3.585, 14.952], [-0.52, 1.761, 16.12], [1.16, 7.212, 16.192], [3.01, 3.576, 16.272], [0.327, 4.51, 16.346], [-2.372, 5.427, 16.383], [2.132, 5.404, 17.725], [-1.482, 3.592, 17.736], [-4.159, 4.501, 17.75], [1.204, 2.723, 17.755], [-0.568, 6.294, 17.771], [-0.579, 1.825, 19.189], [3.002, 3.618, 19.185], [-2.375, 5.397, 19.188], [1.223, 7.178, 19.177], [0.323, 4.501, 19.159], [1.209, 2.722, 20.649], [-4.149, 4.503, 20.631], [-0.573, 6.286, 20.632], [-1.462, 3.612, 20.635], [2.102, 5.395, 20.632], [-0.591, 1.813, 22.106], [3.016, 3.614, 22.088], [-2.362, 5.391, 22.088], [1.214, 7.189, 22.078], [0.318, 4.514, 22.105]]}}, {"contact_face": "(100)", "contact_strains_percent": [4.0, 4.0], "area_angstrom2": 79.8, "formula": "Al54Cd16Ni46Te36Zn16", "electron_barrier_eV": 0.39, "hole_barrier_eV": 1.09, "interface_energy_J_per_m2": 1.39, "rough_electron_barriers_at_the_semiconductors_upper_and_lower_faces_from_the_field_in_its_middle_eV": [0.5, 0.28], "k_mesh": [4, 4, 1], "largest_force_eV_per_angstrom": 0.039, "relaxation_settled": true, "thickest_mixed_layer_angstrom": 0.0, "contact_atoms": 100, "contact_atoms_over_3.6_angstrom_from_the_semiconductors": 82, "structure_from_the_learned_potential": {"lattice_angstrom": [[8.936, 0.0, 0.0], [0.0, 8.936, 0.0], [-4.105, -1.83, 44.177]], "species": ["Al", "Al", "Al", "Al", "Al", "Al", "Al", "Al", "Al", "Ni", "Ni", "Ni", "Ni", "Ni", "Ni", "Ni", "Ni", "Ni", "Al", "Al", "Al", "Al", "Al", "Al", "Al", "Al", "Al", "Te", "Te", "Te", "Te", "Cd", "Cd", "Cd", "Cd", "Te", "Te", "Te", "Te", "Zn", "Zn", "Zn", "Zn", "Te", "Te", "Te", "Te", "Cd", "Cd", "Cd", "Cd", "Te", "Te", "Te", "Te", "Zn", "Zn", "Zn", "Zn", "Te", "Te", "Te", "Te", "Cd", "Cd", "Cd", "Cd", "Te", "Te", "Te", "Te", "Zn", "Zn", "Zn", "Zn", "Te", "Te", "Te", "Te", "Cd", "Cd", "Cd", "Cd", "Te", "Te", "Te", "Te", "Zn", "Zn", "Zn", "Zn", "Te", "Te", "Te", "Te", "Ni", "Al", "Al", "Al", "Al", "Al", "Al", "Al", "Al", "Al", "Ni", "Ni", "Ni", "Ni", "Ni", "Ni", "Ni", "Ni", "Ni", "Al", "Al", "Al", "Al", "Al", "Al", "Al", "Al", "Al", "Ni", "Ni", "Ni", "Ni", "Ni", "Ni", "Ni", "Ni", "Ni", "Al", "Al", "Al", "Al", "Al", "Al", "Al", "Al", "Al", "Ni", "Ni", "Ni", "Ni", "Ni", "Ni", "Ni", "Ni", "Ni", "Al", "Al", "Al", "Al", "Al", "Al", "Al", "Al", "Al", "Ni", "Ni", "Ni", "Ni", "Ni", "Ni", "Ni", "Ni", "Ni"], "cartesian_positions_angstrom": [[5.322, 7.428, -17.977], [8.331, 7.43, -17.978], [8.333, 1.522, -17.978], [5.323, 1.526, -17.978], [2.361, 1.51, -17.91], [2.363, 7.442, -17.909], [8.328, 4.478, -17.897], [5.324, 4.476, -17.89], [2.362, 4.477, -17.851], [6.825, 8.944, -16.74], [3.892, 8.947, -16.565], [0.835, 8.939, -16.556], [6.833, 2.968, -16.521], [6.822, 5.982, -16.52], [3.849, 5.972, -16.363], [0.872, 5.979, -16.365], [3.844, 2.976, -16.365], [0.868, 2.976, -16.364], [8.266, 7.515, -15.278], [5.387, 7.518, -15.272], [8.27, 1.434, -15.275], [5.391, 1.44, -15.274], [2.353, 7.534, -15.156], [2.35, 1.421, -15.155], [8.286, 4.48, -15.134], [5.369, 4.473, -15.104], [2.327, 4.476, -15.067], [6.812, 0.001, -13.054], [6.87, 4.477, -12.78], [2.608, 8.939, -12.766], [2.733, 4.48, -12.497], [6.649, 6.758, -11.055], [6.655, 2.192, -11.061], [2.165, 6.728, -10.976], [2.168, 2.228, -10.984], [8.88, 2.213, -9.315], [8.877, 6.724, -9.311], [4.459, 6.731, -9.3], [4.461, 2.207, -9.307], [-0.005, 0.001, -7.806], [-0.006, 4.467, -7.827], [4.478, 0.002, -7.808], [4.476, 4.466, -7.838], [6.702, 8.936, -6.376], [6.702, 4.468, -6.376], [2.234, 0.0, -6.376], [2.234, 4.468, -6.376], [6.702, 6.702, -4.653], [6.702, 2.234, -4.653], [2.234, 6.702, -4.653], [2.234, 2.234, -4.653], [8.936, 6.702, -2.929], [0.0, 2.234, -2.929], [4.468, 6.702, -2.929], [4.468, 2.234, -2.929], [0.0, 0.0, -1.464], [0.0, 4.468, -1.464], [4.468, 0.0, -1.464], [4.468, 4.468, -1.464], [6.702, 8.936, 0.0], [6.702, 4.468, 0.0], [2.234, 0.0, 0.0], [2.234, 4.468, 0.0], [6.702, 6.702, 1.724], [6.702, 2.234, 1.724], [2.234, 6.702, 1.724], [2.234, 2.234, 1.724], [8.936, 6.702, 3.447], [0.0, 2.234, 3.447], [4.468, 6.702, 3.447], [4.468, 2.234, 3.447], [0.0, 0.0, 4.912], [0.0, 4.468, 4.912], [4.468, 0.0, 4.912], [4.468, 4.468, 4.912], [6.702, 8.936, 6.376], [6.702, 4.468, 6.376], [2.234, 0.0, 6.376], [2.234, 4.468, 6.376], [6.637, 6.695, 8.071], [6.686, 2.243, 8.088], [2.269, 6.694, 8.085], [2.281, 2.242, 8.079], [8.912, 6.656, 9.732], [0.024, 2.25, 9.771], [4.474, 2.234, 9.893], [4.461, 6.659, 9.906], [8.905, 8.882, 11.125], [0.014, 4.477, 11.228], [4.515, 8.898, 11.351], [4.509, 4.442, 11.397], [2.135, 0.074, 12.637], [6.798, 0.205, 12.664], [2.143, 4.625, 12.833], [6.828, 4.37, 12.858], [2.721, 6.951, 14.056], [7.115, 2.683, 15.15], [7.179, 8.582, 15.203], [1.278, 8.608, 15.236], [1.354, 2.73, 15.247], [7.171, 5.62, 15.26], [4.175, 8.492, 15.288], [1.24, 5.599, 15.344], [4.203, 5.656, 15.353], [4.202, 2.666, 15.406], [8.697, 1.228, 16.4], [8.651, 7.126, 16.526], [5.677, 1.116, 16.53], [8.68, 4.094, 16.538], [5.788, 7.12, 16.616], [5.668, 4.17, 16.635], [2.731, 1.184, 16.636], [2.641, 7.109, 16.685], [2.757, 4.114, 16.762], [7.183, 2.635, 17.968], [7.215, 8.639, 17.982], [1.199, 8.638, 17.996], [4.218, 8.598, 18.016], [7.211, 5.613, 18.016], [1.216, 2.636, 18.02], [1.203, 5.609, 18.045], [4.221, 5.658, 18.057], [4.237, 2.626, 18.078], [5.717, 4.137, 19.39], [5.725, 1.143, 19.376], [5.729, 7.128, 19.388], [2.722, 4.132, 19.426], [2.712, 1.148, 19.398], [2.699, 7.13, 19.39], [8.665, 4.116, 19.376], [8.666, 1.167, 19.368], [8.672, 7.131, 19.371], [7.198, 5.628, 20.761], [7.188, 2.644, 20.754], [7.199, 8.609, 20.761], [4.217, 5.635, 20.765], [4.22, 2.641, 20.773], [4.217, 8.604, 20.758], [1.221, 5.626, 20.764], [1.228, 2.644, 20.765], [1.22, 8.612, 20.759], [5.709, 4.133, 22.128], [5.709, 1.158, 22.132], [5.712, 7.117, 22.136], [2.722, 4.13, 22.134], [2.722, 1.16, 22.135], [2.717, 7.119, 22.127], [8.671, 4.127, 22.131], [8.672, 1.165, 22.139], [8.673, 7.116, 22.14], [7.191, 5.616, 23.511], [7.188, 2.648, 23.515], [7.191, 8.615, 23.514], [4.221, 5.617, 23.494], [4.223, 2.647, 23.512], [4.221, 8.615, 23.495], [1.224, 5.614, 23.495], [1.225, 2.647, 23.513], [1.224, 8.617, 23.496], [5.721, 4.111, 24.907], [5.72, 1.182, 24.909], [5.716, 7.113, 24.875], [2.722, 4.113, 24.875], [2.723, 1.179, 24.878], [2.721, 7.114, 24.815], [8.66, 4.11, 24.906], [8.66, 1.183, 24.909], [8.666, 7.113, 24.874]]}, "structure_relaxed_in_r2scan": {"lattice_angstrom": [[8.936, 0.0, 0.0], [0.0, 8.936, 0.0], [-4.121, -1.823, 44.185]], "species": ["Al", "Al", "Al", "Al", "Al", "Al", "Al", "Al", "Al", "Ni", "Ni", "Ni", "Ni", "Ni", "Ni", "Ni", "Ni", "Ni", "Al", "Al", "Al", "Al", "Al", "Al", "Al", "Al", "Al", "Te", "Te", "Te", "Te", "Cd", "Cd", "Cd", "Cd", "Te", "Te", "Te", "Te", "Zn", "Zn", "Zn", "Zn", "Te", "Te", "Te", "Te", "Cd", "Cd", "Cd", "Cd", "Te", "Te", "Te", "Te", "Zn", "Zn", "Zn", "Zn", "Te", "Te", "Te", "Te", "Cd", "Cd", "Cd", "Cd", "Te", "Te", "Te", "Te", "Zn", "Zn", "Zn", "Zn", "Te", "Te", "Te", "Te", "Cd", "Cd", "Cd", "Cd", "Te", "Te", "Te", "Te", "Zn", "Zn", "Zn", "Zn", "Te", "Te", "Te", "Te", "Ni", "Al", "Al", "Al", "Al", "Al", "Al", "Al", "Al", "Al", "Ni", "Ni", "Ni", "Ni", "Ni", "Ni", "Ni", "Ni", "Ni", "Al", "Al", "Al", "Al", "Al", "Al", "Al", "Al", "Al", "Ni", "Ni", "Ni", "Ni", "Ni", "Ni", "Ni", "Ni", "Ni", "Al", "Al", "Al", "Al", "Al", "Al", "Al", "Al", "Al", "Ni", "Ni", "Ni", "Ni", "Ni", "Ni", "Ni", "Ni", "Ni", "Al", "Al", "Al", "Al", "Al", "Al", "Al", "Al", "Al", "Ni", "Ni", "Ni", "Ni", "Ni", "Ni", "Ni", "Ni", "Ni"], "cartesian_positions_angstrom": [[5.334, 7.431, -17.976], [8.341, 7.433, -17.979], [8.342, 1.516, -17.978], [5.334, 1.519, -17.976], [2.375, 1.507, -17.909], [2.376, 7.442, -17.91], [8.338, 4.477, -17.891], [5.339, 4.476, -17.887], [2.375, 4.477, -17.833], [6.836, 8.942, -16.73], [3.888, 8.943, -16.571], [0.861, 8.942, -16.568], [6.839, 2.972, -16.522], [6.836, 5.979, -16.522], [3.86, 5.968, -16.376], [0.89, 5.975, -16.377], [3.86, 2.982, -16.377], [0.887, 2.977, -16.38], [8.288, 7.511, -15.297], [5.387, 7.514, -15.29], [8.289, 1.439, -15.298], [5.389, 1.438, -15.292], [2.369, 7.528, -15.182], [2.368, 1.424, -15.183], [8.304, 4.476, -15.157], [5.383, 4.475, -15.139], [2.352, 4.474, -15.058], [6.823, 0.004, -13.025], [6.864, 4.474, -12.804], [2.611, 8.944, -12.755], [2.769, 4.475, -12.464], [6.625, 6.736, -11.066], [6.627, 2.21, -11.069], [2.119, 6.726, -11.005], [2.121, 2.224, -11.004], [8.856, 2.214, -9.303], [8.855, 6.724, -9.302], [4.432, 6.732, -9.304], [4.434, 2.207, -9.305], [-0.006, 0.001, -7.822], [-0.006, 4.468, -7.846], [4.48, 0.001, -7.83], [4.476, 4.468, -7.864], [6.702, 8.936, -6.376], [6.702, 4.468, -6.376], [2.234, 0.0, -6.376], [2.234, 4.468, -6.376], [6.702, 6.702, -4.653], [6.702, 2.234, -4.653], [2.234, 6.702, -4.653], [2.234, 2.234, -4.653], [8.936, 6.702, -2.929], [0.0, 2.234, -2.929], [4.468, 6.702, -2.929], [4.468, 2.234, -2.929], [0.0, 0.0, -1.464], [0.0, 4.468, -1.464], [4.468, 0.0, -1.464], [4.468, 4.468, -1.464], [6.702, 8.936, 0.0], [6.702, 4.468, 0.0], [2.234, 0.0, 0.0], [2.234, 4.468, 0.0], [6.702, 6.702, 1.724], [6.702, 2.234, 1.724], [2.234, 6.702, 1.724], [2.234, 2.234, 1.724], [8.936, 6.702, 3.447], [0.0, 2.234, 3.447], [4.468, 6.702, 3.447], [4.468, 2.234, 3.447], [0.0, 0.0, 4.912], [0.0, 4.468, 4.912], [4.468, 0.0, 4.912], [4.468, 4.468, 4.912], [6.702, 8.936, 6.376], [6.702, 4.468, 6.376], [2.234, 0.0, 6.376], [2.234, 4.468, 6.376], [6.655, 6.697, 8.086], [6.694, 2.243, 8.112], [2.279, 6.693, 8.1], [2.283, 2.243, 8.098], [8.928, 6.638, 9.715], [0.033, 2.235, 9.764], [4.481, 2.219, 9.882], [4.481, 6.642, 9.877], [8.935, 8.856, 11.124], [0.045, 4.465, 11.235], [4.531, 8.869, 11.342], [4.548, 4.432, 11.398], [2.167, 0.066, 12.624], [6.811, 0.134, 12.624], [2.193, 4.625, 12.835], [6.86, 4.343, 12.868], [2.67, 6.951, 14.055], [7.128, 2.697, 15.216], [7.174, 8.618, 15.193], [1.267, 8.625, 15.248], [1.32, 2.723, 15.313], [7.175, 5.615, 15.268], [4.156, 8.493, 15.321], [1.218, 5.592, 15.357], [4.188, 5.68, 15.381], [4.191, 2.669, 15.431], [8.685, 1.222, 16.453], [8.642, 7.143, 16.531], [5.665, 1.118, 16.529], [8.668, 4.097, 16.582], [5.8, 7.132, 16.598], [5.655, 4.181, 16.635], [2.73, 1.18, 16.632], [2.62, 7.114, 16.69], [2.758, 4.128, 16.757], [7.163, 2.643, 17.971], [7.204, 8.644, 17.966], [1.202, 8.642, 17.993], [4.208, 8.589, 18.017], [7.2, 5.618, 18.005], [1.225, 2.643, 18.029], [1.203, 5.612, 18.043], [4.214, 5.675, 18.058], [4.229, 2.63, 18.08], [5.704, 4.152, 19.379], [5.716, 1.138, 19.356], [5.743, 7.136, 19.379], [2.726, 4.138, 19.429], [2.714, 1.153, 19.394], [2.68, 7.136, 19.386], [8.658, 4.119, 19.355], [8.658, 1.173, 19.334], [8.664, 7.137, 19.351], [7.193, 5.631, 20.766], [7.18, 2.646, 20.754], [7.196, 8.617, 20.764], [4.216, 5.646, 20.774], [4.22, 2.642, 20.784], [4.214, 8.604, 20.764], [1.215, 5.626, 20.77], [1.224, 2.645, 20.772], [1.214, 8.622, 20.763], [5.71, 4.135, 22.133], [5.712, 1.163, 22.14], [5.718, 7.124, 22.152], [2.72, 4.133, 22.146], [2.718, 1.167, 22.148], [2.707, 7.124, 22.132], [8.664, 4.128, 22.124], [8.664, 1.172, 22.137], [8.668, 7.124, 22.144], [7.191, 5.617, 23.516], [7.187, 2.651, 23.521], [7.191, 8.622, 23.52], [4.22, 5.62, 23.496], [4.222, 2.65, 23.52], [4.219, 8.62, 23.498], [1.216, 5.615, 23.498], [1.217, 2.65, 23.518], [1.216, 8.625, 23.499], [5.722, 4.112, 24.933], [5.722, 1.192, 24.941], [5.714, 7.118, 24.894], [2.718, 4.116, 24.895], [2.719, 1.188, 24.902], [2.715, 7.119, 24.824], [8.654, 4.111, 24.933], [8.653, 1.194, 24.945], [8.665, 7.119, 24.894]]}}], "notes_on_the_results": {"notes": ["in cells 1 and 2 the two interfaces together are rich in the semiconductor's anions, as the search could choose among a face's endings and add atoms; a real contact with fewer to draw on could have another barrier", "at electron barriers under 0.16 eV the Fermi level is inside r²SCAN's own conduction band, whose electrons may hold the barrier up", "at hole barriers under −0.02 eV the Fermi level is inside r²SCAN's own valence band, whose holes may hold the barrier up", "the search could add or remove atoms at the chemical potentials given, as if from a reservoir, and the interface energy includes what that gained; had the two crystals been their only source, with pure elements left over or the alloy's proportions shifted, the same cells would give 2.27 J/m², or less if those elements reacted in turn", "along (001) this ordered alloy is a stack of pure planes, and the search tried only three of each face's four endings, so which parent compound's layer meets the contact, and a surplus of up to a plane, may come from that limit or from only a slight preference"]}, "run_times": ["structure search with the learned potential PET-MAD, 2 runs (78 to 168 atoms): 620 to 1,018 s each on 16 vCPUs (AMD EPYC).", "r²SCAN relaxation in our DFT code, 2 runs (78 to 168 atoms): 56 to 273 s each on 16 vCPUs (Intel Xeon).", "r²SCAN single point in our DFT code (78 atoms): 183 s on 16 vCPUs (AMD EPYC).", "r²SCAN single point in our DFT code (168 atoms): 201 s on 60 vCPUs (AMD EPYC)."]}